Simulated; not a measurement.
{"formula": "Sr2Ag2RuO6", "space_group": "C2/m", "property": "Bader charges", "method": {"name": "r²SCAN, with Bader's analysis of the density", "program": "our DFT code", "known_error": "In our tests on over 100 crystals, our DFT code's and VASP's mean charges of an element differed by 0.01 e in the median, and by about 0.3 e at most, in perchlorates, where our DFT code's match a calculation with all the electrons."}, "notes": ["Sites are numbered by element in the order of the structure's list, and are given only where an element's atoms differ by 0.05 e or more.", "A Bader charge is not an oxidation state: in a salt it's usually smaller, and in an alloy it also counts how the atoms share the space.", "Our own script averages the atoms' charges, and gives any maximum of the density on a bond between two like atoms of a non-metal or metalloid to those atoms.", "Electrons between the atoms, as in an electride, count as an atom's unless the density has a maximum there.", "The remaining notes are on the crystal's structure and ground state.", "Without a U, r²SCAN can turn an insulating oxide or halide with moments into a metal.", "r²SCAN can give a metal moments that are too large, or that the real one lacks, and can choose the wrong order."], "caution": "The crystal's structure or ground state is in some doubt; see the notes after the results.", "values": {"mean_charges_e": {"Ag": 0.57, "Sr": 1.62, "Ru": 2.22, "O": -1.1}, "charges_of_unlike_sites_e": {"O1": -1.05, "O2": -1.13}, "mean_basin_volumes_Å3": {"Ag": 27.4, "Sr": 17.7, "Ru": 9.5, "O": 15.3}}, "structure": {"cell": {"a": 6.029, "b": 10.574, "c": 6.229, "beta": 96.87}, "sites": [["Ag", "4g", 0, 0.1362, 0], ["Sr", "4h", 0, 0.3346, 0.5], ["Ru", "2c", 0, 0, 0.5], ["O", "4i", 0.2796, 0, 0.663], ["O", "8j", 0.11, 0.1366, 0.324]], "relaxed_in": "r²SCAN", "starting_structure": "a calculated one from the Alexandria database"}, "ground_state": {"method": "r²SCAN", "program": "our DFT code", "energy_above_hull_meV_per_atom": 146, "magnetic_order": "ferromagnetic", "kind_of_order_is_decided_in_this_method": false}, "notes_on_the_results": {"notes": ["The basins leave out 3% of the cell, where the density is under 0.001 electrons per bohr³.", "The remaining notes are on the crystal's structure and ground state.", "The magnetic order is undecided, since the lowest states are too close to rank with confidence.", "The ground state leaves out spin–orbit coupling, which is strong on Ru, and can change or remove the moments, and with them the order and any gap."]}, "run_times": {"this_property": ["Our DFT code, r²SCAN single point with Bader charges (11 atoms, 8×8×8 k-mesh, spin-polarised): 43 s on 16 vCPUs (AMD EPYC)."]}}